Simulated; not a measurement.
{"material": "amorphous Zr₀.₉P₀.₁O₂.₀₅ on Ge", "family": "amorphous insulators on silicon, germanium and other cubic channels", "design": {"channel": "Ge", "host": "Zr", "guest": "P", "share": 0.1, "nitrogen": 0}, "what": "one periodic stack of amorphous Zr₀.₉P₀.₁O₂.₀₅ and Ge(001), with two interfaces", "formula": "Zr36Ge88O98P4", "method": "A stack is periodic, with two abrupt interfaces on Ge(001), and has no native oxide, interlayer, hydrogen or fixed charge. The insulator has just enough extra anions to take the electrons of the faces' cut bonds. The insulator was melted and quenched between the faces by the learned potential PET-MAD, with every mass set to 25 u, under restraints that keep the channel whole, its back bonds free of anions, the anions apart and the film unpolarised. Then r²SCAN relaxed it for up to about eight steps at one k-point, with the channel's inner planes held, and lined up the two sides by the potentials at their atoms. The insulator's edges are medians over 6 cells of the glass alone, which PET-MAD quenched and r²SCAN relaxed. They are from PBE0 with 1/ε∞ of exact exchange, in one snapshot of PET-MAD's zero-point and 300 K vibrations. The channel's edges are HSE06's at r²SCAN's lattice, with the valence edge raised as spin–orbit coupling raises r²SCAN's. The code is our DFT code, but for the channel's lattice and spin–orbit shift and the glass's ε∞, which are VASP's.", "check_against_measurements": {"summary": "This method failed its check, against internal photoemission from one group on 12 channels and photoemission from seven groups on silicon. Between channels, a change in the insulator's conduction edge over the channel's valence edge was 0.68 eV off (root mean square), where 0.5 was allowed and predicting no change gives 0.70. A change of insulator was 0.69 eV off for electrons, against 0.64, and 0.87 for holes, against 0.92. Without silica, both were about twice as far off as predicting no change. Against internal photoemission, the conduction edges of insulators other than silica lay 0.5 eV too low on silicon, on average, and 0.5 eV too high on germanium. Barriers for holes were 0.7 eV too high on average, and Al₂O₃'s and HfO₂'s on silicon 0.9 to 2.3 eV too high. Nine of the alloy channels weren't compared, SiGe among them. The channel's gap, which the barrier for electrons subtracts, is unchecked, as are the density, the permittivity and the bonds.", "properties": {}}, "caveats": ["The potential feels no long-range field, and it sets where the ions near the interface end up, and so the interface's dipole. Melting eight pairs again in r²SCAN moved their mean barriers by up to 0.7 eV, and the standard errors leave that out.", "A stack has a gap if r²SCAN gives it over 0.3 eV at its one k-point. The others are averaged in, and the mean is unsound if they are the majority.", "By our own rule, a cell is partly crystallised if its cations' strongest Bragg peak is over half a perfect crystal's. Glassy ones have 0.15 to 0.4 of it, and some lie between.", "The hybrid's gaps of these glasses can miss those of real films by about 2 eV either way. Silica's is 9.9 eV against a measured 8.9 (Afanas'ev and Stesmans, 2000)."], "this_stack": {"electron_barrier_ev": 1.987, "hole_barrier_ev": 3.19, "r2scan_gap_at_one_k_point_ev": 0.769}, "mean_of_all_stacks": {"electron_barrier_ev": 2.215, "hole_barrier_ev": 2.963, "percent_with_a_gap": 100.0}, "partly_crystallised": false, "strongest_bragg_peak_of_the_cations": 0.215, "mean_atom_of_the_channel_faces": {"bonds_to_insulator_anions": 2.125, "bonds_to_insulator_cations": 0.0, "bonds_along_the_face": 0.0, "share_with_under_four_bonds": 0.0}, "largest_force_left_ev_angstrom": 0.083, "quench_ps": 13.8, "structure_from_learned_potential": {"lattice_angstrom": [[11.361, 0.0, 0.0], [0.0, 11.361, 0.0], [0.0, 0.0, 31.838]], "sites_fractional": [["Ge", 0.0225, 0.0238, 0.4289], ["Ge", 0.2395, 0.2256, 0.4454], ["Ge", 0.9921, 0.4614, 0.456], ["Ge", 0.2218, 0.7466, 0.4574], ["Ge", 0.5528, 0.014, 0.442], ["Ge", 0.7798, 0.2444, 0.4558], ["Ge", 0.513, 0.5376, 0.4498], ["Ge", 0.7272, 0.7401, 0.4501], ["Ge", 0.128, 0.3725, 0.4024], ["Ge", 0.392, 0.1233, 0.404], ["Ge", 0.1331, 0.8661, 0.3984], ["Ge", 0.3748, 0.6471, 0.4052], ["Ge", 0.6285, 0.3716, 0.4121], ["Ge", 0.8743, 0.1428, 0.3958], ["Ge", 0.6373, 0.8684, 0.3963], ["Ge", 0.8826, 0.6209, 0.4117], ["Ge", 0.0065, 0.2584, 0.3543], ["Ge", 0.2604, 0.0007, 0.3581], ["Ge", 0.9957, 0.7434, 0.359], ["Ge", 0.2546, 0.5069, 0.3603], ["Ge", 0.5054, 0.2577, 0.3599], ["Ge", 0.7559, 0.0033, 0.3553], ["Ge", 0.4995, 0.7532, 0.3557], ["Ge", 0.7525, 0.4986, 0.3631], ["Ge", 0.125, 0.125, 0.3122], ["Ge", 0.375, 0.375, 0.3122], ["Ge", 0.125, 0.625, 0.3122], ["Ge", 0.375, 0.875, 0.3122], ["Ge", 0.625, 0.125, 0.3122], ["Ge", 0.875, 0.375, 0.3122], ["Ge", 0.625, 0.625, 0.3122], ["Ge", 0.875, 0.875, 0.3122], ["Ge", 0.0, 0.0, 0.2676], ["Ge", 0.25, 0.25, 0.2676], ["Ge", 0.0, 0.5, 0.2676], ["Ge", 0.25, 0.75, 0.2676], ["Ge", 0.5, 0.0, 0.2676], ["Ge", 0.75, 0.25, 0.2676], ["Ge", 0.5, 0.5, 0.2676], ["Ge", 0.75, 0.75, 0.2676], ["Ge", 0.125, 0.375, 0.223], ["Ge", 0.375, 0.125, 0.223], ["Ge", 0.125, 0.875, 0.223], ["Ge", 0.375, 0.625, 0.223], ["Ge", 0.625, 0.375, 0.223], ["Ge", 0.875, 0.125, 0.223], ["Ge", 0.625, 0.875, 0.223], ["Ge", 0.875, 0.625, 0.223], ["Ge", 0.0, 0.25, 0.1784], ["Ge", 0.25, 0.0, 0.1784], ["Ge", 0.0, 0.75, 0.1784], ["Ge", 0.25, 0.5, 0.1784], ["Ge", 0.5, 0.25, 0.1784], ["Ge", 0.75, 0.0, 0.1784], ["Ge", 0.5, 0.75, 0.1784], ["Ge", 0.75, 0.5, 0.1784], ["Ge", 0.125, 0.125, 0.1338], ["Ge", 0.375, 0.375, 0.1338], ["Ge", 0.125, 0.625, 0.1338], ["Ge", 0.375, 0.875, 0.1338], ["Ge", 0.625, 0.125, 0.1338], ["Ge", 0.875, 0.375, 0.1338], ["Ge", 0.625, 0.625, 0.1338], ["Ge", 0.875, 0.875, 0.1338], ["Ge", 0.9979, 0.0038, 0.0879], ["Ge", 0.2533, 0.2494, 0.086], ["Ge", 0.0014, 0.4958, 0.0904], ["Ge", 0.2462, 0.7548, 0.0909], ["Ge", 0.4998, 0.004, 0.0885], ["Ge", 0.7518, 0.2518, 0.0868], ["Ge", 0.497, 0.5018, 0.0875], ["Ge", 0.7499, 0.7504, 0.0878], ["Ge", 0.1285, 0.3842, 0.0429], ["Ge", 0.3692, 0.1136, 0.0404], ["Ge", 0.1276, 0.8813, 0.0457], ["Ge", 0.3645, 0.6307, 0.0462], ["Ge", 0.6263, 0.3815, 0.0425], ["Ge", 0.8854, 0.1322, 0.0398], ["Ge", 0.632, 0.8855, 0.0436], ["Ge", 0.8734, 0.6152, 0.0472], ["Ge", 0.9946, 0.2803, 0.9953], ["Ge", 0.2587, 0.9655, 0.9886], ["Ge", 0.0068, 0.7365, 0.008], ["Ge", 0.2159, 0.5415, 0.9985], ["Ge", 0.5219, 0.231, 0.002], ["Ge", 0.738, 0.0312, 0.994], ["Ge", 0.4828, 0.7703, 0.0066], ["Ge", 0.7706, 0.4846, 0.996], ["O", 0.2151, 0.3787, 0.6729], ["O", 0.7751, 0.8316, 0.8148], ["O", 0.6297, 0.2736, 0.8972], ["O", 0.184, 0.7422, 0.637], ["O", 0.699, 0.5199, 0.6254], ["O", 0.3034, 0.7083, 0.9074], ["Zr", 0.2876, 0.4583, 0.7262], ["Zr", 0.3946, 0.2116, 0.673], ["O", 0.4289, 0.5323, 0.7601], ["Zr", 0.8773, 0.8573, 0.6881], ["O", 0.1599, 0.8865, 0.9537], ["O", 0.5243, 0.6813, 0.6831], ["O", 0.5427, 0.1258, 0.6527], ["O", 0.9693, 0.9617, 0.4758], ["O", 0.5864, 0.6886, 0.7797], ["O", 0.4735, 0.4355, 0.8915], ["O", 0.1692, 0.4776, 0.7682], ["O", 0.291, 0.3854, 0.5638], ["O", 0.5355, 0.3189, 0.7918], ["O", 0.4271, 0.9642, 0.8945], ["Zr", 0.3984, 0.6813, 0.7967], ["O", 0.0825, 0.5507, 0.6447], ["Zr", 0.9153, 0.2953, 0.7643], ["P", 0.7686, 0.4096, 0.6114], ["O", 0.983, 0.9164, 0.8089], ["O", 0.8479, 0.1862, 0.5031], ["Zr", 0.7984, 0.4863, 0.8848], ["O", 0.7886, 0.4268, 0.7782], ["O", 0.4798, 0.721, 0.8527], ["O", 0.9412, 0.9796, 0.5493], ["O", 0.5147, 0.9391, 0.7241], ["O", 0.3943, 0.8494, 0.5755], ["O", 0.0087, 0.3494, 0.8149], ["O", 0.1809, 0.4243, 0.8734], ["O", 0.6661, 0.5138, 0.7202], ["O", 0.07, 0.3563, 0.6004], ["Zr", 0.9954, 0.0465, 0.6073], ["O", 0.4564, 0.3792, 0.686], ["O", 0.2793, 0.4923, 0.9523], ["Zr", 0.15, 0.8071, 0.8999], ["P", 0.5043, 0.3098, 0.9072], ["O", 0.1705, 0.6038, 0.47], ["Zr", 0.0318, 0.302, 0.8817], ["O", 0.9538, 0.1256, 0.8709], ["O", 0.6704, 0.5373, 0.8383], ["O", 0.4762, 0.1507, 0.5635], ["Zr", 0.3648, 0.9943, 0.7536], ["O", 0.8739, 0.1755, 0.5875], ["Zr", 0.0993, 0.0915, 0.722], ["O", 0.7, 0.8871, 0.6715], ["O", 0.738, 0.9378, 0.7432], ["Zr", 0.3147, 0.5248, 0.8926], ["O", 0.3902, 0.8754, 0.9771], ["Zr", 0.818, 0.8267, 0.9206], ["O", 0.6186, 0.6403, 0.4704], ["Zr", 0.3058, 0.0888, 0.8947], ["O", 0.7688, 0.1046, 0.6572], ["Zr", 0.6757, 0.1392, 0.6065], ["O", 0.4192, 0.1233, 0.7977], ["Zr", 0.6185, 0.7901, 0.7162], ["O", 0.8182, 0.6807, 0.8758], ["O", 0.8359, 0.4209, 0.5698], ["O", 0.2861, 0.0788, 0.7034], ["Zr", 0.8324, 0.0136, 0.7872], ["O", 0.5383, 0.7101, 0.9601], ["O", 0.0586, 0.4177, 0.5064], ["O", 0.7788, 0.1643, 0.748], ["O", 0.8919, 0.7857, 0.9733], ["O", 0.1919, 0.0357, 0.7755], ["P", 0.124, 0.661, 0.6697], ["O", 0.8558, 0.3864, 0.4622], ["Zr", 0.2363, 0.786, 0.5758], ["Zr", 0.6604, 0.7217, 0.8409], ["O", 0.1051, 0.6428, 0.978], ["O", 0.6674, 0.0137, 0.5588], ["O", 0.6789, 0.0879, 0.4649], ["Zr", 0.4652, 0.8047, 0.9116], ["O", 0.0586, 0.2585, 0.7254], ["O", 0.5143, 0.1723, 0.7317], ["Zr", 0.7815, 0.146, 0.8889], ["O", 0.0453, 0.2687, 0.9436], ["O", 0.6692, 0.3161, 0.6056], ["O", 0.947, 0.4324, 0.716], ["O", 0.3961, 0.5341, 0.6281], ["Zr", 0.9664, 0.2971, 0.5522], ["O", 0.2692, 0.0903, 0.9543], ["Zr", 0.3037, 0.2035, 0.5582], ["O", 0.7495, 0.5276, 0.9431], ["Zr", 0.1005, 0.5174, 0.8237], ["O", 0.0559, 0.1501, 0.657], ["O", 0.6303, 0.1368, 0.9786], ["O", 0.2872, 0.5847, 0.831], ["O", 0.7567, 0.8397, 0.4911], ["O", 0.1348, 0.108, 0.4604], ["O", 0.1745, 0.1821, 0.8626], ["Zr", 0.5451, 0.5215, 0.6621], ["O", 0.276, 0.2916, 0.494], ["P", 0.4533, 0.2309, 0.7706], ["O", 0.9681, 0.4899, 0.8764], ["O", 0.3408, 0.8288, 0.7734], ["O", 0.9471, 0.6158, 0.7902], ["Zr", 0.2473, 0.4821, 0.511], ["O", 0.8625, 0.3607, 0.9872], ["O", 0.0935, 0.6877, 0.8527], ["O", 0.1978, 0.9469, 0.8662], ["Zr", 0.6641, 0.0683, 0.7051], ["O", 0.4955, 0.9373, 0.4855], ["O", 0.2226, 0.6032, 0.5619], ["Zr", 0.6078, 0.4826, 0.7776], ["O", 0.7379, 0.0785, 0.8363], ["O", 0.4101, 0.5106, 0.4907], ["O", 0.967, 0.8512, 0.8906], ["Zr", 0.9395, 0.7576, 0.8306], ["Zr", 0.4692, 0.9831, 0.5437], ["O", 0.4164, 0.2261, 0.8868], ["O", 0.844, 0.3119, 0.8874], ["O", 0.6466, 0.822, 0.8959], ["Zr", 0.8514, 0.5583, 0.7381], ["Zr", 0.2395, 0.4792, 0.6131], ["O", 0.3076, 0.2045, 0.6209], ["O", 0.9792, 0.1297, 0.7837], ["O", 0.0178, 0.717, 0.692], ["O", 0.1997, 0.8237, 0.5078], ["O", 0.9357, 0.9045, 0.6337], ["Zr", 0.0894, 0.0557, 0.829], ["O", 0.7841, 0.0068, 0.9379], ["O", 0.7916, 0.7165, 0.718], ["O", 0.2207, 0.6188, 0.7005], ["O", 0.1016, 0.1597, 0.5525], ["Zr", 0.7994, 0.9998, 0.5125], ["O", 0.9696, 0.9733, 0.7211], ["O", 0.342, 0.2895, 0.7525], ["O", 0.2985, 0.0447, 0.5277], ["Zr", 0.1114, 0.9977, 0.5202], ["Zr", 0.0321, 0.3367, 0.6635], ["O", 0.4799, 0.3122, 0.9554], ["O", 0.8549, 0.3721, 0.6459], ["O", 0.1401, 0.9351, 0.5813]]}, "structure_after_r2scan": {"lattice_angstrom": [[11.361, 0.0, 0.0], [0.0, 11.361, 0.0], [0.0, 0.0, 31.838]], "sites_fractional": [["Ge", 0.0169, 0.0189, 0.4273], ["Ge", 0.2341, 0.2184, 0.4439], ["Ge", 0.9887, 0.4557, 0.4537], ["Ge", 0.2132, 0.7378, 0.456], ["Ge", 0.548, 0.0098, 0.4415], ["Ge", 0.7761, 0.2408, 0.4538], ["Ge", 0.5082, 0.5332, 0.4484], ["Ge", 0.7227, 0.7349, 0.4489], ["Ge", 0.1262, 0.3679, 0.4018], ["Ge", 0.3906, 0.1212, 0.4039], ["Ge", 0.1282, 0.8623, 0.3979], ["Ge", 0.3724, 0.6438, 0.405], ["Ge", 0.6241, 0.3691, 0.4126], ["Ge", 0.8713, 0.1394, 0.3951], ["Ge", 0.6337, 0.8651, 0.3961], ["Ge", 0.8801, 0.6178, 0.4123], ["Ge", 0.0041, 0.2554, 0.3535], ["Ge", 0.2587, 0.9977, 0.3582], ["Ge", 0.9916, 0.7398, 0.3581], ["Ge", 0.2524, 0.5047, 0.3596], ["Ge", 0.504, 0.2558, 0.3591], ["Ge", 0.7527, 0.0002, 0.3547], ["Ge", 0.4967, 0.7508, 0.355], ["Ge", 0.7499, 0.4964, 0.363], ["Ge", 0.125, 0.125, 0.3122], ["Ge", 0.375, 0.375, 0.3122], ["Ge", 0.125, 0.625, 0.3122], ["Ge", 0.375, 0.875, 0.3122], ["Ge", 0.625, 0.125, 0.3122], ["Ge", 0.875, 0.375, 0.3122], ["Ge", 0.625, 0.625, 0.3122], ["Ge", 0.875, 0.875, 0.3122], ["Ge", 0.0, 0.0, 0.2676], ["Ge", 0.25, 0.25, 0.2676], ["Ge", 0.0, 0.5, 0.2676], ["Ge", 0.25, 0.75, 0.2676], ["Ge", 0.5, 0.0, 0.2676], ["Ge", 0.75, 0.25, 0.2676], ["Ge", 0.5, 0.5, 0.2676], ["Ge", 0.75, 0.75, 0.2676], ["Ge", 0.125, 0.375, 0.223], ["Ge", 0.375, 0.125, 0.223], ["Ge", 0.125, 0.875, 0.223], ["Ge", 0.375, 0.625, 0.223], ["Ge", 0.625, 0.375, 0.223], ["Ge", 0.875, 0.125, 0.223], ["Ge", 0.625, 0.875, 0.223], ["Ge", 0.875, 0.625, 0.223], ["Ge", 0.0, 0.25, 0.1784], ["Ge", 0.25, 0.0, 0.1784], ["Ge", 0.0, 0.75, 0.1784], ["Ge", 0.25, 0.5, 0.1784], ["Ge", 0.5, 0.25, 0.1784], ["Ge", 0.75, 0.0, 0.1784], ["Ge", 0.5, 0.75, 0.1784], ["Ge", 0.75, 0.5, 0.1784], ["Ge", 0.125, 0.125, 0.1338], ["Ge", 0.375, 0.375, 0.1338], ["Ge", 0.125, 0.625, 0.1338], ["Ge", 0.375, 0.875, 0.1338], ["Ge", 0.625, 0.125, 0.1338], ["Ge", 0.875, 0.375, 0.1338], ["Ge", 0.625, 0.625, 0.1338], ["Ge", 0.875, 0.875, 0.1338], ["Ge", 0.9967, 0.004, 0.0881], ["Ge", 0.2539, 0.2479, 0.0863], ["Ge", 0.0005, 0.4945, 0.0903], ["Ge", 0.2448, 0.7543, 0.0909], ["Ge", 0.4995, 0.004, 0.0885], ["Ge", 0.7504, 0.2523, 0.0868], ["Ge", 0.4956, 0.5016, 0.0878], ["Ge", 0.7483, 0.7513, 0.0884], ["Ge", 0.1248, 0.3779, 0.0424], ["Ge", 0.3649, 0.1084, 0.0401], ["Ge", 0.121, 0.877, 0.0453], ["Ge", 0.3603, 0.6272, 0.0455], ["Ge", 0.6212, 0.3788, 0.042], ["Ge", 0.8805, 0.1299, 0.0392], ["Ge", 0.6266, 0.8805, 0.0424], ["Ge", 0.8671, 0.6121, 0.048], ["Ge", 0.9874, 0.2772, 0.9945], ["Ge", 0.2506, 0.9609, 0.9898], ["Ge", 0.9996, 0.7308, 0.0087], ["Ge", 0.2091, 0.5371, 0.9989], ["Ge", 0.5161, 0.2267, 0.0027], ["Ge", 0.7306, 0.0285, 0.9947], ["Ge", 0.4756, 0.7669, 0.0061], ["Ge", 0.7656, 0.4824, 0.9965], ["O", 0.2017, 0.3725, 0.6714], ["O", 0.7587, 0.8271, 0.8139], ["O", 0.6088, 0.2639, 0.8959], ["O", 0.1639, 0.7338, 0.6357], ["O", 0.6815, 0.5041, 0.6221], ["O", 0.2879, 0.7022, 0.9059], ["Zr", 0.2723, 0.4507, 0.725], ["Zr", 0.3967, 0.2007, 0.6704], ["O", 0.4138, 0.5272, 0.7577], ["Zr", 0.8702, 0.854, 0.6881], ["O", 0.1547, 0.883, 0.9523], ["O", 0.5132, 0.6792, 0.6819], ["O", 0.5443, 0.1128, 0.6527], ["O", 0.9612, 0.9583, 0.4741], ["O", 0.5727, 0.6786, 0.7794], ["O", 0.4557, 0.4278, 0.8915], ["O", 0.1549, 0.4659, 0.7672], ["O", 0.2821, 0.3776, 0.5627], ["O", 0.5223, 0.3185, 0.7904], ["O", 0.4063, 0.9583, 0.895], ["Zr", 0.3835, 0.6736, 0.7956], ["O", 0.0684, 0.5391, 0.6419], ["Zr", 0.9028, 0.2864, 0.7625], ["P", 0.7558, 0.3957, 0.6091], ["O", 0.9691, 0.9104, 0.8098], ["O", 0.8444, 0.1851, 0.5019], ["Zr", 0.7814, 0.4807, 0.8851], ["O", 0.7774, 0.4249, 0.7757], ["O", 0.4646, 0.716, 0.8515], ["O", 0.9344, 0.9743, 0.5477], ["O", 0.524, 0.9351, 0.7341], ["O", 0.382, 0.8405, 0.5746], ["O", 0.9942, 0.3382, 0.8131], ["O", 0.1619, 0.4184, 0.8726], ["O", 0.654, 0.511, 0.7181], ["O", 0.0591, 0.3473, 0.5982], ["Zr", 0.9905, 0.0323, 0.6067], ["O", 0.4502, 0.3705, 0.6827], ["O", 0.2664, 0.4866, 0.9516], ["Zr", 0.1338, 0.8019, 0.8998], ["P", 0.4852, 0.3022, 0.9076], ["O", 0.1617, 0.5942, 0.4686], ["Zr", 0.0116, 0.2948, 0.8807], ["O", 0.9266, 0.1216, 0.8646], ["O", 0.657, 0.5311, 0.8379], ["O", 0.4611, 0.1443, 0.5585], ["Zr", 0.3596, 0.9872, 0.7544], ["O", 0.8661, 0.162, 0.588], ["Zr", 0.1015, 0.0837, 0.7179], ["O", 0.6832, 0.8875, 0.6736], ["O", 0.7697, 0.939, 0.7399], ["Zr", 0.2971, 0.5177, 0.8919], ["O", 0.3815, 0.8712, 0.9769], ["Zr", 0.8034, 0.8172, 0.9217], ["O", 0.6141, 0.6353, 0.469], ["Zr", 0.2834, 0.0819, 0.8966], ["O", 0.7729, 0.102, 0.6631], ["Zr", 0.6877, 0.1228, 0.609], ["O", 0.412, 0.1214, 0.7966], ["Zr", 0.61, 0.7811, 0.716], ["O", 0.803, 0.6749, 0.8751], ["O", 0.8233, 0.4068, 0.5676], ["O", 0.2896, 0.067, 0.7022], ["Zr", 0.8158, 0.0129, 0.7936], ["O", 0.5257, 0.7054, 0.9589], ["O", 0.0487, 0.4076, 0.5049], ["O", 0.759, 0.1622, 0.7549], ["O", 0.8865, 0.7784, 0.9729], ["O", 0.1879, 0.0357, 0.775], ["P", 0.1058, 0.6494, 0.6677], ["O", 0.8488, 0.3855, 0.4568], ["Zr", 0.2254, 0.7755, 0.5745], ["Zr", 0.645, 0.7162, 0.8408], ["O", 0.0979, 0.6376, 0.9787], ["O", 0.6616, 0.0074, 0.5588], ["O", 0.6749, 0.0831, 0.4642], ["Zr", 0.4493, 0.7994, 0.9112], ["O", 0.04, 0.2474, 0.7222], ["O", 0.5094, 0.1709, 0.7307], ["Zr", 0.76, 0.1396, 0.8904], ["O", 0.032, 0.2574, 0.9421], ["O", 0.6618, 0.2968, 0.6041], ["O", 0.9364, 0.4256, 0.714], ["O", 0.3817, 0.5312, 0.6285], ["Zr", 0.9594, 0.2879, 0.5499], ["O", 0.2526, 0.0885, 0.9561], ["Zr", 0.2922, 0.1953, 0.5562], ["O", 0.7392, 0.5279, 0.9438], ["Zr", 0.0854, 0.5112, 0.8225], ["O", 0.0544, 0.1436, 0.6536], ["O", 0.6266, 0.1365, 0.978], ["O", 0.2707, 0.5778, 0.8296], ["O", 0.75, 0.836, 0.4899], ["O", 0.1298, 0.1014, 0.4589], ["O", 0.1522, 0.1739, 0.8635], ["Zr", 0.5333, 0.5168, 0.6608], ["O", 0.269, 0.2841, 0.4927], ["P", 0.4445, 0.2277, 0.7689], ["O", 0.9494, 0.4814, 0.8733], ["O", 0.3287, 0.8218, 0.7719], ["O", 0.9374, 0.6119, 0.7885], ["Zr", 0.2415, 0.4737, 0.5093], ["O", 0.8626, 0.366, 0.9848], ["O", 0.0767, 0.6802, 0.8525], ["O", 0.1788, 0.9415, 0.8652], ["Zr", 0.6608, 0.0621, 0.708], ["O", 0.4886, 0.9347, 0.4851], ["O", 0.2144, 0.5939, 0.5605], ["Zr", 0.5978, 0.48, 0.7759], ["O", 0.7061, 0.0646, 0.8405], ["O", 0.403, 0.5045, 0.4891], ["O", 0.9499, 0.8434, 0.8906], ["Zr", 0.9239, 0.751, 0.8301], ["Zr", 0.4596, 0.9756, 0.5433], ["O", 0.3932, 0.22, 0.8888], ["O", 0.8254, 0.3063, 0.8901], ["O", 0.6314, 0.8162, 0.8955], ["Zr", 0.8437, 0.5536, 0.7359], ["Zr", 0.2288, 0.4703, 0.6118], ["O", 0.305, 0.1966, 0.6195], ["O", 0.9669, 0.1142, 0.7787], ["O", 0.9953, 0.6989, 0.6893], ["O", 0.1883, 0.8134, 0.5069], ["O", 0.9056, 0.9005, 0.6306], ["Zr", 0.0782, 0.0512, 0.8255], ["O", 0.7731, 0.999, 0.9387], ["O", 0.7792, 0.7119, 0.7167], ["O", 0.201, 0.6096, 0.6993], ["O", 0.0922, 0.1519, 0.5505], ["Zr", 0.7913, 0.9949, 0.5113], ["O", 0.0047, 0.9472, 0.7107], ["O", 0.3327, 0.2828, 0.7499], ["O", 0.2856, 0.0328, 0.5272], ["Zr", 0.1018, 0.989, 0.5182], ["Zr", 0.0207, 0.329, 0.6616], ["O", 0.4685, 0.3065, 0.9561], ["O", 0.8429, 0.3641, 0.644], ["O", 0.1285, 0.9245, 0.5804]]}, "definitions": "The barrier for holes is the channel's valence edge less the insulator's, and that for electrons is the insulator's conduction edge less the channel's. By our own rule, the glass's valence edge passes over one filled level for every 20 anions, which in oxides usually puts it 0.2 to 0.7 eV under the highest, and with nitrogen can put it further. Its conduction edge passes over up to as many empty levels that are spread over fewer than ten atoms.", "run_times": ["r²SCAN and HSE06 on the channel's crystal in our DFT code (8 atoms): 44 s on 16 vCPUs (Intel Xeon).", "melt, quench and vibrations of the glass with PET-MAD, 6 runs (107 atoms): 3,050 to 3,135 s each on 4 vCPUs (AMD EPYC).", "r²SCAN relaxation of the glass in our DFT code, 6 runs (107 atoms): 244 to 1,217 s each on 16 vCPUs (AMD EPYC, Intel Xeon).", "levels of the glass in our DFT code, once with HSE06 and twice with dielectric-dependent PBE0, 6 runs (107 atoms): 232 to 484 s each on 16 vCPUs (AMD EPYC, Intel Xeon).", "melt and quench of the insulator on the channel with PET-MAD, 10 runs (226 atoms): 833 to 1,445 s each on 16 vCPUs (AMD EPYC).", "r²SCAN relaxation of the stack in our DFT code, 10 runs (226 atoms): 252 to 714 s each on 16 vCPUs (AMD EPYC, Intel Xeon)."]}